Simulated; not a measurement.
{"formula": "Y2MgPtO6", "space_group": "R3", "property": "refractive index and optical absorption", "method": {"name": "r²SCAN by independent particles, moved to HSE06's gap, without excitons, local fields, phonons or spin–orbit coupling", "program": "dft", "known_error": "In our tests on 54 crystals with direct gaps over 1.2 eV, it missed the refractive index measured below the gap by 3% on average, while Abbe numbers were about a quarter too high, and absorption near the edge was often only half the measured."}, "notes": ["If p, d or f levels of Pt form a band edge, spin–orbit coupling mixes them, which can brighten a weak or forbidden transition, though not one that parity forbids.", "If this gap lies between the filled and the empty d levels of Pt, excitations within that shell can absorb light far below it.", "The onsets share the error of HSE06's gap. We have no test on such crystals, and in our tests on nine compounds of Pd, Pt or Ir without moments, none an oxide, fluoride or chloride, HSE06 missed the measured gap by 0.3 eV on average, either way.", "Coordinates of k are in the reciprocal axes of the conventional cell.", "The remaining notes are on the crystal's structure and ground state.", "In our tests on compounds of Rh, Ir, Pd, Pt or Au with oxygen or a halogen, the gap in r²SCAN was typically 30 to 50% narrower than HSE06's, which may itself be too wide."], "structure": {"cell": {"a": 5.499, "c": 13.657}, "sites": [["Y", "3a", 0, 0, 0], ["Y", "3a", 0, 0, 0.4965], ["Mg", "3a", 0, 0, 0.2251], ["Pt", "3a", 0, 0, 0.718], ["O", "9b", 0.0682, 0.3464, 0.7942], ["O", "9b", 0.0702, 0.7176, 0.2953]], "relaxed_in": "r²SCAN", "starting_structure": "a calculated one from the Alexandria database"}, "values": {"refractive_index_at_long_wavelengths": 2.1, "electronic_permittivity": 4.42, "refractive_index_at_589_nm": 2.15, "refractive_index_at_589_nm_by_polarisation": {"across c": 2.17, "along c": 2.12}, "birefringence_at_long_wavelengths": 0.052, "birefringence_at_589_nm": 0.054, "abbe_number": 30, "onset_of_direct_absorption_at_1_per_μm_eV": 4.26, "onset_above_band_gap_eV": 0.2, "onset_of_direct_absorption_at_10_per_μm_eV": 4.55, "direct_absorption_at_589_nm_per_μm": 0, "efficiency_of_an_ideal_solar_cell_0.5_μm_thick_by_direct_absorption_percent": 0.0}, "ground_state": {"method": "r²SCAN", "program": "dft", "energy_above_hull_meV_per_atom": 81, "magnetic_order": "none"}, "notes_on_the_results": {"notes": ["Every transition is moved up by 1.32 eV, which makes the least direct gap 4.06 eV, as in HSE06. That is also its band gap.", "The transition across r²SCAN's least direct gap, at the zone-boundary point k = (0, 0.5, 1), is forbidden or nearly so: its Kane energy 2|p|²/m is under 0.01 eV. No transition at that point up to 3.0 eV higher has a mean Kane energy of 1 eV.", "Up to 11 eV, the mean ε₂, smoothed by 0.1 eV, has peaks of 1.6 at 4.9 eV, 7.1 at 6.2 eV and 5.3 at 8.5 eV.", "The remaining notes are on the crystal's structure and ground state.", "Another structure of this formula, one built by analogy with a form of Gd₂MgPtO₆, in space group P2_1/c, lies 60 meV per atom below the crystal."]}, "run_times": {"this_property": ["HSE06 single point with band energies (10 atoms, 98 k-points, bands at 2 k-points): 22 s on 16 vCPUs (AMD EPYC).", "r²SCAN single point with independent-particle optics (10 atoms, 5×5×5 k-mesh, 86 bands, k·p interpolation between the k-points): 28 s on 4 vCPUs (AMD EPYC).", "r²SCAN single point with independent-particle optics (10 atoms, 5×5×5 k-mesh, 1 k-point for the optics, 31 empty bands): 9 s on 4 vCPUs (AMD EPYC).", "Together these used 8.3 vCPU-minutes."]}}